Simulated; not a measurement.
{"formula": "Ca6Ag5Al", "space_group": "Immm", "property": "relaxed structure and formation energy", "method": {"name": "r²SCAN", "program": "dft", "known_error": "On alloys and other crystals with few anions or none in our tests, it missed measured formation enthalpies by 0.05 eV per atom and volumes by 1.5% on average. Its competing phases and elements may have used any of our builds. Put on one zero, their energies agreed within 0.13 meV per atom in nine of ten, but about one magnetic run in fifty ended in another state."}, "notes": ["A learned potential took the relaxation's first steps, and DFT finished it. No distortion of lower symmetry was looked for, except any that an order of spins or orbitals brings, so the crystal may be unstable against one.", "The hull is built from a list of measured and predicted phases of these elements, in the same method. Most of those were relaxed by a learned potential and then loosely by DFT, which in a few left the potential's cell as it was.", "In our tests the cohesive energies of 22 transition metals missed by 0.4 eV per atom on average, and a compound carries its elements' errors in proportion.", "The states at the Fermi level are averaged over about 0.1 eV.", "A label such as Ca1 counts that element's sites, in the structure's order.", "The formation energy is relative to fcc Ca, fcc Ag and fcc Al.", "Our list of phases has no other structure of this formula, so none was compared."], "values": {"formation_energy_eV_per_atom": -0.263, "energy_above_hull_meV_per_atom": 43, "cohesive_energy_eV_per_atom": 2.8, "band_gap_eV": 0.0, "states_at_fermi_level_per_eV_per_atom": 0.64, "unenhanced_sommerfeld_coefficient_mJ_per_K2_per_mol_of_atoms": 1.51, "density_g_per_cm3": 4.44, "volume_Å3_per_atom": 25.17, "magnetic_order": "none", "dimensions_of_bonding": 3, "is_polar": false, "nearest_neighbours_Å": {"Ca–Ag": 3.14, "Ca–Al": 3.2}, "neighbours": {"Ca1": "6 Ag (2 at 3.14 and 4 at 3.19 Å), 2 Al at 3.20 Å and 6 Ca (1 at 3.68, 4 at 3.70 and 1 at 3.72 Å)", "Ca2": "7 Ag at 3.19 to 3.26 Å, 1 Al at 3.22 Å and 6 Ca (2 at 3.67 and 4 at 3.70 Å)", "Ag1": "8 Ca (4 at 3.19 and 4 at 3.22 Å), 4 Ag at 3.68 Å and 2 Al at 3.70 Å", "Ag2": "8 Ca (6 at 3.19 and 2 at 3.20 Å) and 6 Ag (2 at 3.68, 2 at 3.70 and 2 at 3.75 Å)", "Ag3": "8 Ca (2 at 3.14, 4 at 3.19 and 2 at 3.26 Å), 2 Al at 3.63 Å and 4 Ag (2 at 3.70 and 2 at 3.75 Å)", "Al": "8 Ca (4 at 3.20 and 4 at 3.22 Å)"}, "lowest_mixture_of_other_formulas": [{"formula": "CaAg", "space_group": "Pnma", "share_of_atoms": 0.611, "formation_energy_eV_per_atom": -0.308, "structure_is_by_analogy": true}, {"formula": "Ca5Ag3", "space_group": "I4/mcm", "share_of_atoms": 0.222, "formation_energy_eV_per_atom": -0.257, "structure_is_from": "the Materials Project"}, {"formula": "Ca2AgAl3", "space_group": "P6_3/mmc", "share_of_atoms": 0.167, "formation_energy_eV_per_atom": -0.367, "structure_is_from": "Alexandria"}], "energy_above_that_mixture_meV_per_atom": 43}, "structure": {"cell": {"a": 5.201, "b": 7.399, "c": 15.694}, "sites": [["Ca", "4g", 0, 0.2489, 0], ["Ca", "8l", 0, 0.2499, 0.3323], ["Ag", "2b", 0, 0.5, 0.5], ["Ag", "4i", 0, 0, 0.1661], ["Ag", "4j", 0.5, 0, 0.3386], ["Al", "2c", 0.5, 0.5, 0]], "relaxed_in": "r²SCAN", "before_relaxation": {"source": "a calculated one from the Alexandria database", "space_group": "Immm", "cell": {"a": 5.255, "b": 7.386, "c": 15.838}, "sites": [["Ca", "4g", 0, 0.25, 0], ["Ca", "8l", 0, 0.2494, 0.3328], ["Ag", "2b", 0, 0.5, 0.5], ["Ag", "4i", 0, 0, 0.1665], ["Ag", "4j", 0.5, 0, 0.3374], ["Al", "2c", 0.5, 0.5, 0]]}}, "notes_on_the_results": {"notes": ["The CaAg in the mixture lies 2 meV per atom below a measured form, which is in space group Cmcm (COD 1509163).", "No lower state came from starting with parallel spins."]}, "run_times": {"relaxation_and_ground_state": ["The learned potential PET-MAD, first guess at the structure, which DFT may not use (12 atoms): 9 s on 4 vCPUs (AMD EPYC).", "r²SCAN single point, 4 runs (12 atoms): from 10 s (120 k-points, light settings) to 21 s (120 k-points, spin-polarised, light settings) on 4 vCPUs (AMD EPYC), summing to 68 s.", "r²SCAN single point (12 atoms, 320 k-points): 10 s on 16 vCPUs (AMD EPYC).", "r²SCAN relaxation, 2 runs (12 atoms, 5 steps): 12 s (135 k-points) and 20 s (320 k-points) on 16 vCPUs (AMD EPYC).", "r²SCAN single point with band energies (12 atoms, 144 k-points, bands at 136 k-points): 22 s on 16 vCPUs (AMD EPYC).", "Together these used 22 vCPU-minutes."]}}